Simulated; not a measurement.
{"formula": "C12H18AgN5O3S", "space_group": "Pmn2_1", "property": "refractive index and optical absorption", "method": {"name": "r²SCAN+rVV10 by independent particles, moved to HSE06's gap, without excitons, local fields, phonons or spin–orbit coupling", "program": "dft", "known_error": "In our tests on 54 crystals with direct gaps over 1.2 eV, it missed the refractive index measured below the gap by 3% on average, while Abbe numbers were about a quarter too high, and absorption near the edge was often only half the measured."}, "notes": ["Local fields would lower the index and the absorption most for light polarised perpendicular to its layers. In our tests on four layered semiconductors, that index less the one within the layers was 0.2 to 0.6 too high, so a large birefringence may be half the real one, and a small one many times too small or of the wrong sign.", "The remaining notes are on the crystal's structure and ground state.", "r²SCAN+rVV10 puts Cu's and Ag's filled d levels too high, so such a compound's gap is typically 0.6 to 1.1 eV too narrow, and can close."], "values": {"refractive_index_at_long_wavelengths": 1.73, "electronic_permittivity": 2.99, "refractive_index_at_589_nm": 1.76, "refractive_index_at_589_nm_by_polarisation": {"along a": 1.77, "along b": 1.83, "along c": 1.68}, "birefringence_at_long_wavelengths": 0.126, "birefringence_at_589_nm": 0.148, "abbe_number": 29, "onset_of_direct_absorption_at_1_per_μm_eV": 4.6, "onset_above_band_gap_eV": 0.11, "onset_of_direct_absorption_at_10_per_μm_eV": 4.65, "direct_absorption_at_589_nm_per_μm": 0, "efficiency_of_an_ideal_solar_cell_0.5_μm_thick_by_direct_absorption_percent": 0.0}, "structure": {"cell": {"a": 6.57, "b": 13.083, "c": 8.268}, "sites": [["Ag", "2a", 0, 0.1117, 0.0111], ["C", "2a", 0, 0.3505, 0.5873], ["C", "2a", 0, 0.5426, 0.437], ["C", "2a", 0, 0.8528, 0.9512], ["C", "2a", 0, 0.8768, 0.543], ["C", "4b", 0.1838, 0.3978, 0.5469], ["C", "4b", 0.1804, 0.772, 0.7358], ["C", "4b", 0.1842, 0.4924, 0.4729], ["C", "4b", 0.1831, 0.955, 0.7605], ["O", "2a", 0, 0.1532, 0.5429], ["O", "4b", 0.1851, 0.2202, 0.7744], ["N", "2a", 0, 0.6378, 0.3726], ["N", "2a", 0, 0.7667, 0.8379], ["N", "2a", 0, 0.9522, 0.8634], ["N", "4b", 0.1865, 0.8698, 0.6431], ["H", "2a", 0, 0.8155, 0.4544], ["H", "2a", 0, 0.9507, 0.4822], ["H", "4b", 0.1358, 0.849, 0.0264], ["H", "4b", 0.1312, 0.672, 0.3382], ["H", "4b", 0.1792, 0.7087, 0.6499], ["H", "4b", 0.1872, 0.0272, 0.6947], ["H", "4b", 0.1732, 0.4709, 0.9416], ["H", "4b", 0.1733, 0.6401, 0.0721], ["H", "4b", 0.1842, 0.0524, 0.3389], ["H", "4b", 0.1838, 0.2316, 0.3116], ["S", "2a", 0, 0.2284, 0.6749]], "relaxed_in": "r²SCAN+rVV10", "starting_structure": "a measured one from the Crystallography Open Database"}, "ground_state": {"method": "r²SCAN+rVV10", "program": "dft", "energy_above_hull_meV_per_atom": 224, "magnetic_order": "none"}, "notes_on_the_results": {"notes": ["Every transition is moved up by 0.89 eV, which makes the least direct gap 4.57 eV, as in HSE06. The band gap in HSE06 is 4.50 eV, and without phonons nothing is absorbed between the two.", "The transition across r²SCAN+rVV10's least direct gap, at Γ, is forbidden or nearly so: its Kane energy 2|p|²/m is under 0.01 eV. The first transition at that point whose mean Kane energy is 1 eV or more lies 0.23 eV higher. But absorption is strong just above that gap, so the transition across the least direct gap doesn't describe the edge.", "The polarisations' onsets lie close together: their spread, from where one reaches 1 per μm to where all do, is 0.02 eV.", "Up to 12 eV, the mean ε₂, smoothed by 0.1 eV, has peaks of 4.2 at 5.0 eV and 2.5 at 6.3 eV.", "The onsets share the error of HSE06's gap. In our tests on crystals other than halides to which it gave 4 to 6 eV, HSE06 missed 14 measured band gaps by 0.4 eV on average, nearly always too narrow, and 28 edges of absorption by as much, either way.", "The remaining notes are on the crystal's structure and ground state.", "Its volume ends 5% smaller than in the measured structure from which it began. The calculation leaves out thermal and zero-point expansion."]}, "run_times": {"this_property": ["HSE06 single point with band energies (80 atoms, 8 k-points, bands at 5 k-points): 46 s on 32 vCPUs (AMD EPYC).", "r²SCAN+rVV10 single point with independent-particle optics (80 atoms, 36 k-points, 18-point k-mesh for the optics, 315 bands, k·p interpolation between the k-points): 87 s on 16 vCPUs (AMD EPYC).", "r²SCAN+rVV10 single point with independent-particle optics (80 atoms, 36 k-points, 1 k-point for the optics, 116 empty bands): 60 s on 16 vCPUs (AMD EPYC).", "Together these used 64 vCPU-minutes."]}}